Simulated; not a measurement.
{"step": "SiCl* → Cl* + Si*", "covered_by": "Si*, 18 in the cell, or 14.5 a nm²", "face": "tetragonal WSi₂(112)", "about": "Part of a network of reactions for the thermal atomic layer deposition of WSi2 on itself. The slab was cut from the crystal at rev-vdW-DF2's lattice (a = 3.226, c = 7.858 Å), and is 8.4 Å thick, with its lowest 57% of atoms held and Si outermost. In rev-vdW-DF2 it had the lowest surface energy of 19 endings of 9 low-index faces that aren't polar, each in its smallest cell, at chemical potentials midway between those of the film's equilibria with its two neighbouring solids. In rev-vdW-DF2's tests of this slab with Cl, CO and an adatom, a finer k-mesh than the energies' moved an energy of adsorption by up to 0.005 eV (0.3%), a wider cell (where the site was the same) by 0.04 eV (2.4%), and more held layers by 0.09 eV (5.5%), where the percentages are of those energies' mean size. Its outer atoms shift off their symmetric places, in patterns that lie within 0.02 eV a cell of one another. The film is taken to be this form of the crystal, though it may grow in another, or be amorphous.", "method": "Plane-wave PAW DFT in our DFT code. rev-vdW-DF2 made the structures and vibrations, from starts that learned potentials proposed, and r²SCAN+rVV10, optB88-vdW and RPBE are single points on those structures. optB88-vdW is close kin to rev-vdW-DF2, so their agreement shows little. RPBE has no dispersion, so it binds large fragments too weakly, to the slab and to each other. A star marks what is adsorbed. Energies are electronic, with no zero-point energy unless they say so. PET-MAD ran with D3 dispersion. The slab is W24Si60, with its lowest 48 atoms held, in a cell of 1.24 nm² by 27.5 Å, with a dipole correction. Its k-mesh is 2×2 shifted for structures and 3×3 for energies, which are extrapolated from a Gaussian smearing of 0.2 eV. Each energy had a search for lower electronic states. rev-vdW-DF2's also tested for a magnet, and the other methods have spin only where it found one. In a bond or a structure the slab's atoms are marked (s) and the layer's (l), and z is from the slab's highest atom under the layer alone. Atoms count as bonded within 1.22 times the sum of their covalent radii plus 0.1 Å, and hollows of different stacking aren't told apart. Wavenumbers are with the slab held still, so by the reduced mass the stretch of a bond to one of its atoms is too low, by up to about half where that atom is much the lighter. The layer is held still too, so the stretch of a heavy atom's bond to one of its light atoms can be several times too low. The layer serves as the surface. Its atoms stay near their places in the lowest arrangement found in which all touch the slab, and none of the slab's moves by over about 1.8 Å. Each energy is taken against that layer alone. Whatever the equation names is added to the whole layer. Whether such a layer would form, or last at a process's temperature, isn't tested here. Each reactant and product is at its lowest found, in a cell of its own with the whole layer.", "the_layer_alone_in_rev-vdW-DF2": {"copies_by_their_bonds": {"Si to 1 Si": 7, "Si to 2 Si and 1 W": 6, "Si to 2 Si": 2, "Si to 1 Si and 1 W": 1, "Si to 3 Si and 1 W": 1, "Si to 3 Si": 1}, "contacts_of_bonding_length_between_copies": {"Si–Si": 27}, "it_rebuilds_the_face": "It moves atoms of the slab by up to about 1.4 Å."}, "search": "The learned potential PET-MAD began 18 scans and 40 guesses with the bonds half made, and refined the lowest. DFT tried 3 of its lowest paths, and a lower one may exist. Moves between sites are taken to be faster than the step.", "known_errors": ["Against 15 barriers of small molecules on Ru, Rh, Ir and NiAl, derived from measurements (three are those of functionals that match molecular beams, one of them RPBE), the mean absolute error was 0.41 eV (46% of the mean size) in rev-vdW-DF2, 0.50 (55%) in r²SCAN+rVV10, 0.35 (39%) in optB88-vdW and 0.16 (18%) in RPBE. On average rev-vdW-DF2 put the 7 from the gas 0.56 eV (77%) too low, the 5 splittings on the surface 0.29 eV (31%) too low and the 3 recombinations 0.28 eV (22%) too high. In rev-vdW-DF2, 29 differences between them of over 0.2 eV (0.87 on average) were 58% off, and 86% had the right sign. So rev-vdW-DF2 missed our pass mark (0.2 eV and 25%, with differences under 50% off and 85% right in sign). RPBE met it. Trends between faces are barely tested. No measured case had a halogen, a precursor or a large ligand, or was on Mo or a silicide.", "That check is of clean faces. Among spectators only two values were checked, water's binding among O on Ru and CO's barrier to burning among O on Rh (with 0.44 of a layer, against the measured 0.5), and the mean absolute error was 0.18 eV (20% of the mean size) in rev-vdW-DF2, 0.33 (37%) in r²SCAN+rVV10, 0.18 (21%) in optB88-vdW and 0.27 (30%) in RPBE. These are too few for a pass.", "A lower arrangement may exist. A fragment that is no step's reactant has seldom had such a start.", "Of 161 random states and tops on covered faces, a search twice as long from another seed found one lower by over 0.1 eV for 29 (18%), by 1.12 eV at most, and only a higher one for 25. It found one for 1 of the 2 that had none.", "In 14 random cases with no spin in the narrower cells, VASP's r²SCAN+rVV10 gave the saddles' heights over their two ends within 0.008 eV of this program's on average (1.0% of their mean size), and 0.04 eV at worst."], "outcome": "The top is a saddle that was converged on DFT's forces, with a negative curvature along its mode. DFT relaxations from its two sides gave the structures before and after it. Those could stop at 0.05 eV/Å, so either may be a shelf and no true minimum.", "top_above_the_reactants_eV": {"clean": {"rev-vdW-DF2": 0.32, "r²SCAN+rVV10": 0.39, "optB88-vdW": 0.35, "RPBE": 0.38}}, "top_above_the_products_eV": {"covered": {"rev-vdW-DF2": 1.05, "r²SCAN+rVV10": 1.23, "optB88-vdW": 1.27, "RPBE": 1.23, "range": "0.22 eV, 18% of their mean size (0.22 eV without RPBE)"}, "clean": {"rev-vdW-DF2": 0.9, "r²SCAN+rVV10": 0.95, "optB88-vdW": 0.86, "RPBE": 0.98}}, "reaction_energy_eV": {"clean": {"rev-vdW-DF2": -0.58, "r²SCAN+rVV10": -0.56, "optB88-vdW": -0.51, "RPBE": -0.59}}, "rise_of_the_top_from_the_clean_face_eV": {"rev-vdW-DF2": 0.14, "r²SCAN+rVV10": 0.19, "optB88-vdW": 0.13, "RPBE": 0.26, "range": "0.13 eV, 72% of their mean size (0.06 eV without RPBE)", "signs": "agree"}, "rates": {"about": "By transition-state theory, at kT/h over the highest in free energy of the top and the two sides, with no tunnelling, diffusion or count of equivalent paths. Where two fragments meet, a constant is per site, and is to be multiplied by both coverages. The adsorbate's atoms vibrate harmonically on a rigid slab, with imaginary modes and those under 50 cm⁻¹ raised to that, which understates the entropy of what is loosely bound. They leave out the layer's own vibrations and the entropy of its arrangements.", "°C": [200, 300, 400], "backward": {"rev-vdW-DF2_zero_point_change_to_the_top_eV": 0.0, "rev-vdW-DF2_prefactor_over_the_top_at_300_°C_per_s": "2.0e+12", "log10_rate_constant_per_s": {"rev-vdW-DF2": [1.1, 3.1, 4.4], "r²SCAN+rVV10": [-0.8, 1.5, 3.1], "optB88-vdW": [-1.2, 1.2, 2.8], "RPBE": [-0.7, 1.5, 3.1], "range": [2.3, 1.9, 1.6], "range_without_RPBE": [2.3, 1.9, 1.6]}}}, "in_rev-vdW-DF2": {"apart": {"SiCl*": "Si to 3 Si", "Cl*": "Cl to 1 Si", "Si*": "Si to 3 Si"}, "along_the_path": {"before": {"eV_against_the_top_on_the_structures_mesh": -0.64, "parting_Si1–Cl2_Å": 2.08, "bonded": "Si to 3 Si"}, "top": {"eV_against_the_top_on_the_structures_mesh": 0.0, "parting_Si1–Cl2_Å": 2.57, "bonded": "Si to 4 Si; Cl to 1 Si"}, "after": {"eV_against_the_top_on_the_structures_mesh": -0.12, "parting_Si1–Cl2_Å": 3.51, "bonded": "Si to 4 Si; Cl to 1 Si"}}, "at_the_top": {"bonds_to_the_slab_Å": {"Si1–Si(l)": [2.27, 2.29, 2.37], "Si1–Si(s)": [2.92], "Cl2–Si(l)": [2.31]}, "own_bonds_Å": {"Si1–Cl2": 2.57}, "bader_charge_e": -0.62, "bader_charges_e": {"Si1": 0.03, "Cl2": -0.65}, "work_function_eV": {"the_layer_alone": 4.77, "with_it": 4.66}, "wavenumbers_cm-1": "52i 91 182 252 290 417", "structure_Å": "Si1 0.00 0.00 2.22; Cl2 -1.76 -0.05 4.09; Si(s) 1.20 1.19 -0.16; Si(l) 0.57 -1.91 0.93; Si(l) -1.76 0.21 0.80; Si(l) 1.96 1.17 2.21; Si(l) -3.15 -0.81 2.41"}}, "notes": ["The equation's Si* is a further atom on the whole layer, which is often bound more weakly than the layer's own, and its coverage isn't the layer's."], "notes_on_the_results": {"doubts": ["SiCl* moves an atom of the slab or the layer by 1.36 Å, so it doesn't simply lie on the face as that was cut.", "Cl* moves an atom of the slab or the layer by 1.48 Å, so it doesn't simply lie on the face as that was cut.", "The top moves an atom of the slab or the layer by 1.16 Å, so it doesn't simply lie on the face as that was cut."]}, "run_times": ["a search for a fragment's layers with the learned potential PET-MAD (113 atoms): 3,032 s on 16 vCPUs (AMD EPYC).", "anneals by molecular dynamics, and relaxations with a learned potential, and not DFT (102 atoms): 103 s on one shared H100.", "relaxations with a learned potential, and not DFT (102 atoms): 2 s on one shared H100.", "rev-vdW-DF2 relaxation of a slab in our DFT code, 5 runs (102 atoms): 54 to 123 s each on 16 vCPUs (AMD EPYC).", "rev-vdW-DF2 single point on a slab in our DFT code, with a search for lower electronic states, 4 runs (102 to 104 atoms): 28 to 850 s each on 16 vCPUs (AMD EPYC, Intel Xeon).", "a search for a fragment's poses with the learned potential PET-MAD (104 atoms): 251 s on 16 vCPUs (AMD EPYC).", "a search for a step's saddles with the learned potential PET-MAD (104 atoms): 691 s on 16 vCPUs (Intel Xeon).", "rev-vdW-DF2 search for a saddle and its ends in our DFT code, with the learned potential PET-MAD choosing the steps (104 atoms): 570 s on 16 vCPUs (AMD EPYC).", "r²SCAN+rVV10 single point on a slab in our DFT code, with a search for lower electronic states, 2 runs (102 to 104 atoms): 112 to 154 s each on 16 vCPUs (AMD EPYC).", "optB88-vdW single point on a slab in our DFT code, with a search for lower electronic states, 2 runs (102 to 104 atoms): 43 to 45 s each on 16 vCPUs (AMD EPYC).", "RPBE single point on a slab in our DFT code, with a search for lower electronic states, 2 runs (102 to 104 atoms): 51 to 75 s each on 16 vCPUs (AMD EPYC).", "rev-vdW-DF2 force constants of an adsorbate by finite differences in our DFT code (104 atoms): 374 s on 16 vCPUs (Intel Xeon)."]}